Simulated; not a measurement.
{"formula": "RbC4N5", "space_group": "P2_1/c", "property": "infrared spectrum", "method": {"name": "r²SCAN, from the harmonic vibrations at Γ and the Born charges", "program": "dft", "known_error": "In our tests of r²SCAN on 200 measured infrared and Raman lines of 41 crystals, half of the frequencies were within 1.6% and nine in ten within 7%, soft ones worst, but no intensity was compared with a measurement."}, "notes": ["By symmetry, the optical modes are 30Ag + 30Bg, seen in Raman spectra alone; and 29Au + 28Bu, seen in infrared spectra alone.", "Only a few kinds of bond are examined in naming a mode's motion, so it may also stretch others.", "The lines are at their harmonic, transverse frequencies. Stability away from Γ wasn't calculated. Intensities are areas, averaged over directions and for a mole of the formula as it's written. A relative one has the largest as 100, and is null where symmetry forbids the line. Brackets give the direction of the field that is absorbed. Only the main shares of the kinetic energy are given.", "The remaining notes are on the crystal's structure and ground state.", "The gap in r²SCAN is typically 20 to 30% too narrow, by our tests."], "values": {"infrared_active_lines": 57, "strongest_line_cm-1": 2297, "its_intensity_km_per_mol": 191, "total_intensity_km_per_mol": 759, "highest_polar_longitudinal_frequency_cm-1": 2302, "lines": [{"frequency_cm-1": 38, "symmetry": "Ag", "relative_intensity": null, "raman_active": true, "kinetic_energy": "Rb 56%, N 27%, C 17%"}, {"frequency_cm-1": 42, "symmetry": "Ag", "relative_intensity": null, "raman_active": true, "kinetic_energy": "Rb 49%, N 31%, C 20%"}, {"frequency_cm-1": 46, "symmetry": "Bu (⊥ b)", "relative_intensity": 1, "raman_active": false, "kinetic_energy": "N 38%, Rb 36%, C 27%"}, {"frequency_cm-1": 46, "symmetry": "Bg", "relative_intensity": null, "raman_active": true, "kinetic_energy": "N 53%, Rb 34%"}, {"frequency_cm-1": 48, "symmetry": "Bg", "relative_intensity": null, "raman_active": true, "kinetic_energy": "N 39%, Rb 35%, C 26%"}, {"frequency_cm-1": 52, "symmetry": "Ag", "relative_intensity": null, "raman_active": true, "kinetic_energy": "Rb 46%, N 32%, C 22%"}, {"frequency_cm-1": 53, "symmetry": "Au (∥ b)", "relative_intensity": 0, "raman_active": false, "kinetic_energy": "Rb 61%, N 24%, C 15%"}, {"frequency_cm-1": 54, "symmetry": "Bg", "relative_intensity": null, "raman_active": true, "kinetic_energy": "N 39%, Rb 35%, C 27%"}, {"frequency_cm-1": 61, "symmetry": "Au (∥ b)", "relative_intensity": 0, "raman_active": false, "kinetic_energy": "Rb 55%, N 37%"}, {"frequency_cm-1": 61, "symmetry": "Bu (⊥ b)", "relative_intensity": 1, "raman_active": false, "kinetic_energy": "N 62%, Rb 22%, C 17%", "motion": "turns C₄N₅ groups"}, {"frequency_cm-1": 62, "symmetry": "Ag", "relative_intensity": null, "raman_active": true, "kinetic_energy": "N 42%, Rb 30%, C 29%", "motion": "shifts C₄N₅ groups"}, {"frequency_cm-1": 67, "symmetry": "Au (∥ b)", "relative_intensity": 0, "raman_active": false, "kinetic_energy": "N 52%, Rb 26%, C 22%", "motion": "turns C₄N₅ groups"}, {"frequency_cm-1": 67, "symmetry": "Bg", "relative_intensity": null, "raman_active": true, "kinetic_energy": "Rb 74%, N 17%"}, {"frequency_cm-1": 68, "symmetry": "Ag", "relative_intensity": null, "raman_active": true, "kinetic_energy": "N 67%, C 26%", "motion": "turns C₄N₅ groups"}, {"frequency_cm-1": 72, "symmetry": "Bu (⊥ b)", "relative_intensity": 9, "raman_active": false, "kinetic_energy": "Rb 45%, N 38%, C 17%"}, {"frequency_cm-1": 75, "symmetry": "Bg", "relative_intensity": null, "raman_active": true, "kinetic_energy": "N 57%, Rb 25%, C 17%", "motion": "turns C₄N₅ groups"}, {"frequency_cm-1": 79, "symmetry": "Ag", "relative_intensity": null, "raman_active": true, "kinetic_energy": "N 68%, C 22%", "motion": "turns C₄N₅ groups"}, {"frequency_cm-1": 82, "symmetry": "Bu (⊥ b)", "relative_intensity": 0, "raman_active": false, "kinetic_energy": "N 69%, C 29%", "motion": "turns C₄N₅ groups"}, {"frequency_cm-1": 83, "symmetry": "Au (∥ b)", "relative_intensity": 0, "raman_active": false, "kinetic_energy": "N 58%, C 31%", "motion": "turns C₄N₅ groups"}, {"frequency_cm-1": 87, "symmetry": "Au (∥ b)", "relative_intensity": 0, "raman_active": false, "kinetic_energy": "N 54%, Rb 32%"}, {"frequency_cm-1": 89, "symmetry": "Bu (⊥ b)", "relative_intensity": 3, "raman_active": false, "kinetic_energy": "N 71%, C 18%", "motion": "turns C₄N₅ groups"}, {"frequency_cm-1": 91, "symmetry": "Ag", "relative_intensity": null, "raman_active": true, "kinetic_energy": "N 77%, C 16%", "motion": "turns C₄N₅ groups"}, {"frequency_cm-1": 96, "symmetry": "Bg", "relative_intensity": null, "raman_active": true, "kinetic_energy": "N 39%, Rb 38%, C 23%"}, {"frequency_cm-1": 99, "symmetry": "Ag", "relative_intensity": null, "raman_active": true, "kinetic_energy": "Rb 41%, N 39%, C 20%"}, {"frequency_cm-1": 102, "symmetry": "Au (∥ b)", "relative_intensity": 0, "raman_active": false, "kinetic_energy": "N 64%, C 25%", "motion": "shifts C₄N₅ groups"}, {"frequency_cm-1": 102, "symmetry": "Bg", "relative_intensity": null, "raman_active": true, "kinetic_energy": "N 47%, Rb 37%, C 16%"}, {"frequency_cm-1": 103, "symmetry": "Bu (⊥ b)", "relative_intensity": 19, "raman_active": false, "kinetic_energy": "Rb 45%, N 42%"}, {"frequency_cm-1": 105, "symmetry": "Au (∥ b)", "relative_intensity": 22, "raman_active": false, "kinetic_energy": "Rb 50%, N 36%"}, {"frequency_cm-1": 105, "symmetry": "Ag", "relative_intensity": null, "raman_active": true, "kinetic_energy": "Rb 47%, N 38%"}, {"frequency_cm-1": 105, "symmetry": "Bg", "relative_intensity": null, "raman_active": true, "kinetic_energy": "N 60%, C 26%", "motion": "shifts C₄N₅ groups"}, {"frequency_cm-1": 108, "symmetry": "Bu (⊥ b)", "relative_intensity": 1, "raman_active": false, "kinetic_energy": "Rb 51%, N 33%, C 16%"}, {"frequency_cm-1": 124, "symmetry": "Au (∥ b)", "relative_intensity": 0, "raman_active": false, "kinetic_energy": "N 76%, C 22%"}, {"frequency_cm-1": 126, "symmetry": "Bg", "relative_intensity": null, "raman_active": true, "kinetic_energy": "N 71%, C 26%", "motion": "turns C₄N₅ groups"}, {"frequency_cm-1": 127, "symmetry": "Au (∥ b)", "relative_intensity": 3, "raman_active": false, "kinetic_energy": "N 71%, C 19%"}, {"frequency_cm-1": 136, "symmetry": "Ag", "relative_intensity": null, "raman_active": true, "kinetic_energy": "N 77%, C 15%", "motion": "bends C₄N₅ groups"}, {"frequency_cm-1": 141, "symmetry": "Bu (⊥ b)", "relative_intensity": 0, "raman_active": false, "kinetic_energy": "N 84%", "motion": "bends C₄N₅ groups"}, {"frequency_cm-1": 150, "symmetry": "Bg", "relative_intensity": null, "raman_active": true, "kinetic_energy": "N 83%", "motion": "bends C₄N₅ groups"}, {"frequency_cm-1": 179, "symmetry": "Ag", "relative_intensity": null, "raman_active": true, "kinetic_energy": "N 82%, C 18%", "motion": "bends C₄N₅ groups"}, {"frequency_cm-1": 186, "symmetry": "Bg", "relative_intensity": null, "raman_active": true, "kinetic_energy": "N 80%, C 20%", "motion": "bends C₄N₅ groups"}, {"frequency_cm-1": 187, "symmetry": "Bu (⊥ b)", "relative_intensity": 0, "raman_active": false, "kinetic_energy": "N 84%, C 15%", "motion": "bends C₄N₅ groups"}, {"frequency_cm-1": 196, "symmetry": "Au (∥ b)", "relative_intensity": 0, "raman_active": false, "kinetic_energy": "N 83%, C 17%", "motion": "bends C₄N₅ groups"}, {"frequency_cm-1": 202, "symmetry": "Bu (⊥ b)", "relative_intensity": 30, "raman_active": false, "kinetic_energy": "C 52%, N 48%", "motion": "bends C₄N₅ groups"}, {"frequency_cm-1": 210, "symmetry": "Ag", "relative_intensity": null, "raman_active": true, "kinetic_energy": "N 53%, C 47%", "motion": "bends C₄N₅ groups"}, {"frequency_cm-1": 216, "symmetry": "Au (∥ b)", "relative_intensity": 0, "raman_active": false, "kinetic_energy": "C 55%, N 45%", "motion": "bends C₄N₅ groups"}, {"frequency_cm-1": 224, "symmetry": "Bg", "relative_intensity": null, "raman_active": true, "kinetic_energy": "C 50%, N 50%", "motion": "bends C₄N₅ groups"}, {"frequency_cm-1": 229, "symmetry": "Bu (⊥ b)", "relative_intensity": 8, "raman_active": false, "kinetic_energy": "N 62%, C 38%", "motion": "bends C₄N₅ groups"}, {"frequency_cm-1": 236, "symmetry": "Au (∥ b)", "relative_intensity": 5, "raman_active": false, "kinetic_energy": "N 65%, C 34%", "motion": "bends C₄N₅ groups"}, {"frequency_cm-1": 236, "symmetry": "Bg", "relative_intensity": null, "raman_active": true, "kinetic_energy": "N 63%, C 37%", "motion": "bends C₄N₅ groups"}, {"frequency_cm-1": 238, "symmetry": "Ag", "relative_intensity": null, "raman_active": true, "kinetic_energy": "N 65%, C 34%", "motion": "bends C₄N₅ groups"}, {"frequency_cm-1": 492, "symmetry": "Bu (⊥ b)", "relative_intensity": 0, "raman_active": false, "kinetic_energy": "C 69%, N 31%", "motion": "bends C₄N₅ groups"}, {"frequency_cm-1": 492, "symmetry": "Ag", "relative_intensity": null, "raman_active": true, "kinetic_energy": "C 69%, N 31%", "motion": "bends C₄N₅ groups"}, {"frequency_cm-1": 495, "symmetry": "Au (∥ b)", "relative_intensity": 0, "raman_active": false, "kinetic_energy": "C 74%, N 26%", "motion": "bends C₄N₅ groups"}, {"frequency_cm-1": 496, "symmetry": "Bg", "relative_intensity": null, "raman_active": true, "kinetic_energy": "C 69%, N 31%", "motion": "bends C₄N₅ groups"}, {"frequency_cm-1": 496, "symmetry": "Bu (⊥ b)", "relative_intensity": 2, "raman_active": false, "kinetic_energy": "C 84%, N 16%", "motion": "bends C₄N₅ groups"}, {"frequency_cm-1": 497, "symmetry": "Ag", "relative_intensity": null, "raman_active": true, "kinetic_energy": "C 84%, N 16%", "motion": "bends C₄N₅ groups"}, {"frequency_cm-1": 497, "symmetry": "Au (∥ b)", "relative_intensity": 0, "raman_active": false, "kinetic_energy": "C 80%, N 20%", "motion": "bends C₄N₅ groups"}, {"frequency_cm-1": 498, "symmetry": "Bg", "relative_intensity": null, "raman_active": true, "kinetic_energy": "C 83%, N 17%", "motion": "bends C₄N₅ groups"}, {"frequency_cm-1": 539, "symmetry": "Bg", "relative_intensity": null, "raman_active": true, "kinetic_energy": "N 57%, C 43%", "motion": "bends C₄N₅ groups"}, {"frequency_cm-1": 539, "symmetry": "Ag", "relative_intensity": null, "raman_active": true, "kinetic_energy": "N 57%, C 43%", "motion": "bends C₄N₅ groups"}, {"frequency_cm-1": 539, "symmetry": "Au (∥ b)", "relative_intensity": 0, "raman_active": false, "kinetic_energy": "N 58%, C 42%", "motion": "bends C₄N₅ groups"}, {"frequency_cm-1": 540, "symmetry": "Bu (⊥ b)", "relative_intensity": 0, "raman_active": false, "kinetic_energy": "N 57%, C 43%", "motion": "bends C₄N₅ groups"}, {"frequency_cm-1": 555, "symmetry": "Bu (⊥ b)", "relative_intensity": 6, "raman_active": false, "kinetic_energy": "C 86%", "motion": "bends C₄N₅ groups"}, {"frequency_cm-1": 556, "symmetry": "Ag", "relative_intensity": null, "raman_active": true, "kinetic_energy": "C 86%", "motion": "bends C₄N₅ groups"}, {"frequency_cm-1": 558, "symmetry": "Au (∥ b)", "relative_intensity": 0, "raman_active": false, "kinetic_energy": "C 86%", "motion": "bends C₄N₅ groups"}, {"frequency_cm-1": 558, "symmetry": "Bg", "relative_intensity": null, "raman_active": true, "kinetic_energy": "C 86%", "motion": "bends C₄N₅ groups"}, {"frequency_cm-1": 654, "symmetry": "Au (∥ b)", "relative_intensity": 2, "raman_active": false, "kinetic_energy": "C 61%, N 39%", "motion": "bends C₄N₅ groups"}, {"frequency_cm-1": 655, "symmetry": "Bu (⊥ b)", "relative_intensity": 2, "raman_active": false, "kinetic_energy": "C 61%, N 39%", "motion": "bends C₄N₅ groups"}, {"frequency_cm-1": 655, "symmetry": "Bg", "relative_intensity": null, "raman_active": true, "kinetic_energy": "C 61%, N 39%", "motion": "bends C₄N₅ groups"}, {"frequency_cm-1": 655, "symmetry": "Ag", "relative_intensity": null, "raman_active": true, "kinetic_energy": "C 62%, N 38%", "motion": "bends C₄N₅ groups"}, {"frequency_cm-1": 669, "symmetry": "Bu (⊥ b)", "relative_intensity": 0, "raman_active": false, "kinetic_energy": "N 69%, C 31%", "motion": "stretches C–C symmetrically"}, {"frequency_cm-1": 669, "symmetry": "Au (∥ b)", "relative_intensity": 2, "raman_active": false, "kinetic_energy": "N 69%, C 31%", "motion": "stretches C–C symmetrically"}, {"frequency_cm-1": 669, "symmetry": "Bg", "relative_intensity": null, "raman_active": true, "kinetic_energy": "N 69%, C 31%", "motion": "stretches C–C symmetrically"}, {"frequency_cm-1": 670, "symmetry": "Ag", "relative_intensity": null, "raman_active": true, "kinetic_energy": "N 69%, C 31%", "motion": "stretches C–C symmetrically"}, {"frequency_cm-1": 719, "symmetry": "Au (∥ b)", "relative_intensity": 0, "raman_active": false, "kinetic_energy": "N 90%", "motion": "bends C₄N₅ groups"}, {"frequency_cm-1": 719, "symmetry": "Bg", "relative_intensity": null, "raman_active": true, "kinetic_energy": "N 90%", "motion": "bends C₄N₅ groups"}, {"frequency_cm-1": 719, "symmetry": "Bu (⊥ b)", "relative_intensity": 0, "raman_active": false, "kinetic_energy": "N 91%", "motion": "bends C₄N₅ groups"}, {"frequency_cm-1": 720, "symmetry": "Ag", "relative_intensity": null, "raman_active": true, "kinetic_energy": "N 91%", "motion": "bends C₄N₅ groups"}, {"frequency_cm-1": 727, "symmetry": "Bu (⊥ b)", "relative_intensity": 0, "raman_active": false, "kinetic_energy": "C 85%", "motion": "bends C₄N₅ groups"}, {"frequency_cm-1": 727, "symmetry": "Ag", "relative_intensity": null, "raman_active": true, "kinetic_energy": "C 85%", "motion": "bends C₄N₅ groups"}, {"frequency_cm-1": 729, "symmetry": "Au (∥ b)", "relative_intensity": 0, "raman_active": false, "kinetic_energy": "C 84%, N 16%", "motion": "bends C₄N₅ groups"}, {"frequency_cm-1": 729, "symmetry": "Bg", "relative_intensity": null, "raman_active": true, "kinetic_energy": "C 84%, N 16%", "motion": "bends C₄N₅ groups"}, {"frequency_cm-1": 1021, "symmetry": "Bu (⊥ b)", "relative_intensity": 0, "raman_active": false, "kinetic_energy": "N 84%, C 16%", "motion": "bends C₄N₅ groups"}, {"frequency_cm-1": 1021, "symmetry": "Ag", "relative_intensity": null, "raman_active": true, "kinetic_energy": "N 84%, C 16%", "motion": "bends C₄N₅ groups"}, {"frequency_cm-1": 1022, "symmetry": "Au (∥ b)", "relative_intensity": 0, "raman_active": false, "kinetic_energy": "N 84%, C 16%", "motion": "bends C₄N₅ groups"}, {"frequency_cm-1": 1023, "symmetry": "Bg", "relative_intensity": null, "raman_active": true, "kinetic_energy": "N 84%, C 16%", "motion": "bends C₄N₅ groups"}, {"frequency_cm-1": 1100, "symmetry": "Bg", "relative_intensity": null, "raman_active": true, "kinetic_energy": "N 98%", "motion": "stretches N–N antisymmetrically"}, {"frequency_cm-1": 1101, "symmetry": "Au (∥ b)", "relative_intensity": 0, "raman_active": false, "kinetic_energy": "N 98%", "motion": "stretches N–N antisymmetrically"}, {"frequency_cm-1": 1107, "symmetry": "Ag", "relative_intensity": null, "raman_active": true, "kinetic_energy": "N 98%", "motion": "stretches N–N antisymmetrically"}, {"frequency_cm-1": 1111, "symmetry": "Bu (⊥ b)", "relative_intensity": 0, "raman_active": false, "kinetic_energy": "N 98%", "motion": "stretches N–N antisymmetrically"}, {"frequency_cm-1": 1186, "symmetry": "Ag", "relative_intensity": null, "raman_active": true, "kinetic_energy": "N 97%", "motion": "stretches N–N symmetrically"}, {"frequency_cm-1": 1186, "symmetry": "Bu (⊥ b)", "relative_intensity": 2, "raman_active": false, "kinetic_energy": "N 98%", "motion": "stretches N–N symmetrically"}, {"frequency_cm-1": 1187, "symmetry": "Au (∥ b)", "relative_intensity": 5, "raman_active": false, "kinetic_energy": "N 99%", "motion": "stretches N–N symmetrically"}, {"frequency_cm-1": 1188, "symmetry": "Bg", "relative_intensity": null, "raman_active": true, "kinetic_energy": "N 99%", "motion": "stretches N–N symmetrically"}, {"frequency_cm-1": 1199, "symmetry": "Au (∥ b)", "relative_intensity": 12, "raman_active": false, "kinetic_energy": "C 53%, N 47%", "motion": "stretches C–C"}, {"frequency_cm-1": 1200, "symmetry": "Bg", "relative_intensity": null, "raman_active": true, "kinetic_energy": "C 53%, N 47%", "motion": "stretches C–C"}, {"frequency_cm-1": 1202, "symmetry": "Ag", "relative_intensity": null, "raman_active": true, "kinetic_energy": "C 51%, N 49%", "motion": "stretches C–C"}, {"frequency_cm-1": 1203, "symmetry": "Bu (⊥ b)", "relative_intensity": 18, "raman_active": false, "kinetic_energy": "C 51%, N 49%", "motion": "stretches C–C"}, {"frequency_cm-1": 1287, "symmetry": "Au (∥ b)", "relative_intensity": 2, "raman_active": false, "kinetic_energy": "C 62%, N 38%", "motion": "stretches C–N"}, {"frequency_cm-1": 1287, "symmetry": "Bg", "relative_intensity": null, "raman_active": true, "kinetic_energy": "C 62%, N 38%", "motion": "stretches C–N"}, {"frequency_cm-1": 1287, "symmetry": "Bu (⊥ b)", "relative_intensity": 2, "raman_active": false, "kinetic_energy": "C 62%, N 38%", "motion": "stretches C–N"}, {"frequency_cm-1": 1287, "symmetry": "Ag", "relative_intensity": null, "raman_active": true, "kinetic_energy": "C 62%, N 38%", "motion": "stretches C–N"}, {"frequency_cm-1": 1389, "symmetry": "Au (∥ b)", "relative_intensity": 8, "raman_active": false, "kinetic_energy": "C 79%, N 21%", "motion": "stretches C–N"}, {"frequency_cm-1": 1389, "symmetry": "Bg", "relative_intensity": null, "raman_active": true, "kinetic_energy": "C 79%, N 21%", "motion": "stretches C–N"}, {"frequency_cm-1": 1390, "symmetry": "Bu (⊥ b)", "relative_intensity": 14, "raman_active": false, "kinetic_energy": "C 79%, N 21%", "motion": "stretches C–N"}, {"frequency_cm-1": 1390, "symmetry": "Ag", "relative_intensity": null, "raman_active": true, "kinetic_energy": "C 79%, N 21%", "motion": "stretches C–N"}, {"frequency_cm-1": 1505, "symmetry": "Au (∥ b)", "relative_intensity": 1, "raman_active": false, "kinetic_energy": "C 91%", "motion": "stretches C–C antisymmetrically"}, {"frequency_cm-1": 1505, "symmetry": "Bg", "relative_intensity": null, "raman_active": true, "kinetic_energy": "C 91%", "motion": "stretches C–C antisymmetrically"}, {"frequency_cm-1": 1505, "symmetry": "Bu (⊥ b)", "relative_intensity": 2, "raman_active": false, "kinetic_energy": "C 91%", "motion": "stretches C–C antisymmetrically"}, {"frequency_cm-1": 1506, "symmetry": "Ag", "relative_intensity": null, "raman_active": true, "kinetic_energy": "C 91%", "motion": "stretches C–C antisymmetrically"}, {"frequency_cm-1": 2293, "symmetry": "Au (∥ b)", "relative_intensity": 74, "raman_active": false, "kinetic_energy": "C 63%, N 37%", "motion": "stretches C–N"}, {"frequency_cm-1": 2293, "symmetry": "Ag", "relative_intensity": null, "raman_active": true, "kinetic_energy": "C 63%, N 37%", "motion": "stretches C–N"}, {"frequency_cm-1": 2293, "symmetry": "Bg", "relative_intensity": null, "raman_active": true, "kinetic_energy": "C 63%, N 37%", "motion": "stretches C–N"}, {"frequency_cm-1": 2294, "symmetry": "Bu (⊥ b)", "relative_intensity": 4, "raman_active": false, "kinetic_energy": "C 63%, N 37%", "motion": "stretches C–N"}, {"frequency_cm-1": 2295, "symmetry": "Au (∥ b)", "relative_intensity": 31, "raman_active": false, "kinetic_energy": "C 64%, N 36%", "motion": "stretches C–N"}, {"frequency_cm-1": 2296, "symmetry": "Bg", "relative_intensity": null, "raman_active": true, "kinetic_energy": "C 64%, N 36%", "motion": "stretches C–N"}, {"frequency_cm-1": 2297, "symmetry": "Bu (⊥ b)", "relative_intensity": 100, "raman_active": false, "kinetic_energy": "C 63%, N 37%", "motion": "stretches C–N"}, {"frequency_cm-1": 2298, "symmetry": "Ag", "relative_intensity": null, "raman_active": true, "kinetic_energy": "C 64%, N 36%", "motion": "stretches C–N"}]}, "structure": {"cell": {"a": 9.424, "b": 10.64, "c": 7.069, "beta": 102.88}, "sites": [["Rb", "4e", 0.1806, 0.1486, 0.4316], ["C", "4e", 0.1922, 0.5445, 0.4852], ["C", "4e", 0.1938, 0.6764, 0.4755], ["C", "4e", 0.3075, 0.7396, 0.0478], ["C", "4e", 0.4516, 0.7367, 0.6467], ["N", "4e", 0.0765, 0.7458, 0.3923], ["N", "4e", 0.1169, 0.6346, 0.9139], ["N", "4e", 0.192, 0.064, 0.9955], ["N", "4e", 0.2548, 0.6224, 0.0066], ["N", "4e", 0.4297, 0.2182, 0.7711]], "relaxed_in": "r²SCAN", "starting_structure": "a measured one from the Crystallography Open Database"}, "ground_state": {"method": "r²SCAN", "program": "dft", "energy_above_hull_meV_per_atom": 294, "magnetic_order": "none"}, "notes_on_the_results": {"notes": ["The Born charges, as means over directions and each element's atoms, are 1.39 for Rb, 0.28 for C and −0.50 for N. A line's dipole needn't follow from the mean Born charges, since their principal values run from −0.49 to 1.18 for C and from −1.10 to 0.01 for N."]}, "run_times": {"this_property": ["r²SCAN DFPT Γ-point phonons, permittivity and Born charges with their ground state (40 atoms, 20 k-points, further k-points of its own for the field's response): 2.6 min on 16 vCPUs (AMD EPYC)."]}}